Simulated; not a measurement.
{"formula": "MgHg2Te3", "space_group": "Cc", "property": "piezoelectric response", "method": {"name": "r²SCAN+rVV10, from the Berry phases and stresses of strained cells, the Born charges and the vibrations at Γ, at 0 K, with the response to a field in r²SCAN", "program": "dft", "known_error": "In our tests of r²SCAN on three crystals like wurtzite, d₃₃ was 2 to 20% from the measured one, and a soft crystal's coefficients, or those whose electrons' and atoms' parts largely cancel, can be much further off."}, "notes": ["The coefficients are the independent ones of one domain, in Voigt's notation, with x along a and y in the plane of a and b. e is for a held strain, and d for a free crystal.", "The remaining notes are on the crystal's structure and ground state.", "The ground state's two gaps alone don't show whether spin–orbit coupling has inverted the bands.", "Without spin–orbit coupling, a narrow gap in r²SCAN+rVV10 of a compound of Sb, Te, Hg or Tl can be too wide as well as too narrow.", "With spin–orbit coupling a gap in r²SCAN+rVV10 is usually too narrow, unless the bands are inverted, so it needn't be nearer the real one than the gap without."], "caution": "Some of these results are doubtful; see the notes after them.", "values": {"largest_longitudinal_e_C_per_m2": 0.12, "largest_longitudinal_d_pC_per_N": 3.3, "largest_shear_d_pC_per_N": 7.2, "size_of_hydrostatic_d_pC_per_N": 0.2, "largest_longitudinal_g_mV_m_per_N": 24.3, "largest_thickness_coupling_k2_percent": 0.2, "largest_shear_thickness_coupling_k2_percent": 0.4, "largest_clamped_film_e31f_C_per_m2": 0.14, "largest_harvesting_figure_GPa": 0.1, "e_C_per_m2": {"e11": 0.08, "e12": -0.07, "e13": 0.0, "e15": 0.06, "e24": 0.09, "e26": -0.07, "e31": 0.05, "e32": 0.04, "e33": -0.12, "e35": 0.01}, "d_pC_per_N": {"d11": 2.0, "d12": -1.8, "d13": -0.1, "d15": 3.9, "d24": 6.9, "d26": -2.0, "d31": 1.2, "d32": 1.5, "d33": -2.9, "d35": 1.0}, "elastic_constants_GPa": {"C11": 62.2, "C12": 32.4, "C13": 28.9, "C22": 62.6, "C23": 29.0, "C33": 67.4, "C44": 11.2, "C55": 11.3, "C66": 15.0, "C15": 5.1, "C25": -5.5, "C35": -0.3, "C46": -5.4}}, "structure": {"cell": {"a": 7.952, "b": 13.764, "c": 7.976, "beta": 109.63}, "sites": [["Mg", "4a", 0, 0.0832, 0], ["Hg", "4a", 0.0017, 0.4171, 1.0021], ["Hg", "4a", 0.0029, 0.2491, 0.504], ["Te", "4a", 0.3723, 0.0841, 0.1258], ["Te", "4a", 0.3799, 0.252, 0.6274], ["Te", "4a", 0.3798, 0.4196, 0.1303]], "relaxed_in": "r²SCAN+rVV10", "starting_structure": "a calculated one from the Open Quantum Materials Database"}, "ground_state": {"method": "r²SCAN+rVV10", "program": "dft", "energy_above_hull_meV_per_atom": 13, "magnetic_order": "none"}, "notes_on_the_results": {"notes": ["The longitudinal e is largest in size along (x, y, z) = (0.94, 0.00, 0.35), at +0.12 C/m². Of that, −0.81 comes from the electrons with the atoms held, and +0.93 from the atoms' shifts.", "A plate's most nearly longitudinal thickness vibration has a coupling k² of up to 0.2%, with the plate's normal along (x, y, z) = (0.94, 0.00, 0.35). Along it, the static permittivity with the cell held is 15.1, and the stiffness against stretching is 66 GPa. A shear thickness vibration's k² is up to 0.4%, with the normal along b. Its motion is along (x, y, z) = (0.82, 0.00, −0.58), with an e of 0.11 C/m² in size and a stiffness at zero field of 18.9 GPa. The static permittivity along that normal is 15.1.", "In a film that its substrate holds in the plane, the transverse coefficient e₃₁,f, which is the charge on its faces for a stretch in the plane, is up to 0.14 C/m² in size, with the film's normal along (x, y, z) = (−0.40, 0.83, 0.38). With that normal, e₃₁,f is −0.14 C/m² for a stretch along (x, y, z) = (−0.10, −0.45, 0.89), against −0.09 for one across that. Of the −0.14, +0.75 comes from the electrons with the atoms held, and −0.89 from the atoms' shifts. The harvesting figure e₃₁,f²/ε is up to 0.1 GPa, with the normal along (x, y, z) = (−0.40, 0.83, 0.38), where the film's relative permittivity is 15.3.", "In size, the largest longitudinal d is 3.3 pC/N, along (x, y, z) = (−0.33, 0.83, 0.44). The largest voltage coefficient g of a plate with electrodes on its faces, which is d over the free crystal's permittivity, both along its normal, is 24.3 mV m/N, along (x, y, z) = (−0.33, 0.84, 0.44). The largest shear coefficient of any cut is 7.2 pC/N in size, with the field along b, and the shear in a plane that contains the field. The hydrostatic coefficient, which is the polarisation that an equal pressure on all sides gives, is 0.2 pC/N in size.", "The electrons' and the atoms' parts largely cancel, so e and the figures that follow from it are rough.", "The lowest vibration at Γ, at 17 cm⁻¹, is too near zero to tell whether the crystal would distort.", "Spin–orbit coupling may invert the bands, and these values, which leave it out, could then be far off."]}, "run_times": {"this_property": ["r²SCAN+rVV10 finite-difference Γ-point phonons with their ground state (12 atoms, 96 k-points): 18 s on one H100 GPU.", "r²SCAN DFPT permittivity and Born charges with their ground state (12 atoms, 96 k-points, further k-points of its own for the field's response): 11 min on 4 vCPUs (Intel Xeon 6975P-C).", "r²SCAN+rVV10 single point with Berry-phase polarisation, 9 runs (12 atoms, 6×6×6 k-mesh): 2.1 to 5.7 min each on 16 vCPUs, summing to 28 min.", "Together these used 8.2 vCPU-hours and 18 s of an H100."]}}